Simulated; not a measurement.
{"formula": "Sr3Mg2Zn", "space_group": "P4/mmm", "property": "Bader charges", "method": {"name": "r²SCAN, with Bader's analysis of the density", "program": "our DFT code", "known_error": "In our tests on over 100 crystals, our DFT code's and VASP's mean charges of an element differed by 0.01 e in the median, and by about 0.3 e at most, in perchlorates, where our DFT code's match a calculation with all the electrons."}, "notes": ["Sites are numbered by element in the order of the structure's list, and are given only where an element's atoms differ by 0.05 e or more.", "A Bader charge is not an oxidation state: in a salt it's usually smaller, and in an alloy it also counts how the atoms share the space.", "Our own script averages the atoms' charges, and gives any maximum of the density on a bond between two like atoms of a non-metal or metalloid to those atoms.", "Electrons between the atoms, as in an electride, count as an atom's unless the density has a maximum there."], "structure": {"cell": {"a": 4.002, "c": 12.805}, "sites": [["Sr", "1a", 0, 0, 0], ["Sr", "2g", 0, 0, 0.3531], ["Mg", "2h", 0.5, 0.5, 0.1741], ["Zn", "1d", 0.5, 0.5, 0.5]], "relaxed_in": "r²SCAN", "starting_structure": "a calculated one from the Alexandria database"}, "values": {"mean_charges_e": {"Sr": 1.16, "Mg": -1.03, "Zn": -1.42}, "charges_of_unlike_sites_e": {"Sr1": 1.11, "Sr2": 1.18}, "mean_basin_volumes_Å3": {"Sr": 24.5, "Mg": 45.6, "Zn": 40.5}}, "ground_state": {"method": "r²SCAN", "program": "our DFT code", "energy_above_hull_meV_per_atom": 42, "magnetic_order": "none"}, "run_times": {"this_property": ["Our DFT code, r²SCAN single point with Bader charges (6 atoms, 432 k-points): 15 s on 4 vCPUs (AMD EPYC)."]}}